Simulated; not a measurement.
{"formula": "C8H8ClCuN2", "space_group": "P-1", "property": "electric field gradients and quadrupole couplings", "method": {"name": "r²SCAN+rVV10", "program": "dft", "known_error": "In our tests on 74 crystals, 83 quadrupole couplings of various elements lay typically 10% from the measured ones, and within 25% four times in five, though small ones can be far off."}, "notes": ["The gradients are for atoms at rest. Vzz is the tensor's principal value of largest size. A coupling is the size of eQVzz/h, for the isotope's tabulated quadrupole moment Q (Stone, IAEA, INDC(NDS)-0833, 2021). A site's number counts its element's sites in the structure's order.", "Our tests had no ²H, and no ¹⁴N in a molecule. Where water or a CH₃, NH₃ or NH₄ group turns, a measured coupling is an average, and can be far smaller.", "The remaining notes are on the crystal's structure and ground state.", "r²SCAN binds monovalent Cu in halides too weakly against divalent Cu and the metal, by 0.3 to 0.5 eV for each Cu atom in our tests against measurement. So it makes the real CuCl, CuBr and CuI unstable, and halides with less Cu too stable.", "r²SCAN+rVV10 puts Cu's and Ag's filled d levels too high, so such a compound's gap is typically 0.6 to 1.1 eV too narrow, and can close."], "values": {"sites": {"N1": {"Vzz_1e21_V_per_m2": 4.22, "asymmetry": 0.52, "isotope": "14N", "quadrupole_coupling_size_MHz": 2.08, "highest_NQR_line_MHz": 1.83}, "N2": {"Vzz_1e21_V_per_m2": -5.31, "asymmetry": 0.38, "isotope": "14N", "quadrupole_coupling_size_MHz": 2.62, "highest_NQR_line_MHz": 2.22}, "H1": {"Vzz_1e21_V_per_m2": 2.78, "asymmetry": 0.04, "isotope": "2H", "quadrupole_coupling_size_MHz": 0.192, "highest_NQR_line_MHz": 0.146}, "H2": {"Vzz_1e21_V_per_m2": 2.72, "asymmetry": 0.05, "isotope": "2H", "quadrupole_coupling_size_MHz": 0.188, "highest_NQR_line_MHz": 0.143}, "H3": {"Vzz_1e21_V_per_m2": 2.83, "asymmetry": 0.05, "isotope": "2H", "quadrupole_coupling_size_MHz": 0.196, "highest_NQR_line_MHz": 0.149}, "H4": {"Vzz_1e21_V_per_m2": 3.0, "asymmetry": 0.17, "isotope": "2H", "quadrupole_coupling_size_MHz": 0.207, "highest_NQR_line_MHz": 0.164}, "H5": {"Vzz_1e21_V_per_m2": 2.93, "asymmetry": 0.07, "isotope": "2H", "quadrupole_coupling_size_MHz": 0.202, "highest_NQR_line_MHz": 0.155}, "H6": {"Vzz_1e21_V_per_m2": 2.87, "asymmetry": 0.05, "isotope": "2H", "quadrupole_coupling_size_MHz": 0.198, "highest_NQR_line_MHz": 0.151}, "H7": {"Vzz_1e21_V_per_m2": 2.88, "asymmetry": 0.06, "isotope": "2H", "quadrupole_coupling_size_MHz": 0.199, "highest_NQR_line_MHz": 0.152}, "H8": {"Vzz_1e21_V_per_m2": 2.93, "asymmetry": 0.07, "isotope": "2H", "quadrupole_coupling_size_MHz": 0.202, "highest_NQR_line_MHz": 0.155}, "Cu1": {"Vzz_1e21_V_per_m2": -14.1, "asymmetry": 0.41, "Vzz_axis": "towards a neighbouring N", "isotope": "63Cu", "quadrupole_coupling_size_MHz": 75.1, "highest_NQR_line_MHz": 38.6}, "Cu2": {"Vzz_1e21_V_per_m2": -9.53, "asymmetry": 0.24, "Vzz_axis": "towards a neighbouring Cl", "isotope": "63Cu", "quadrupole_coupling_size_MHz": 50.7, "highest_NQR_line_MHz": 25.6}, "C1": {"Vzz_1e21_V_per_m2": 1.21, "asymmetry": 0.03}, "C2": {"Vzz_1e21_V_per_m2": -2.24, "asymmetry": 0.66}, "C3": {"Vzz_1e21_V_per_m2": -2.32, "asymmetry": 0.07}, "C4": {"Vzz_1e21_V_per_m2": -2.64, "asymmetry": 0.11}, "C5": {"Vzz_1e21_V_per_m2": 2.44, "asymmetry": 0.26}, "C6": {"Vzz_1e21_V_per_m2": 2.21, "asymmetry": 0.34}, "C7": {"Vzz_1e21_V_per_m2": 2.55, "asymmetry": 0.06}, "C8": {"Vzz_1e21_V_per_m2": 2.65, "asymmetry": 0.02}, "Cl": {"Vzz_1e21_V_per_m2": 10.1, "asymmetry": 0.27, "isotope": "35Cl", "quadrupole_coupling_size_MHz": 20.0, "highest_NQR_line_MHz": 10.1}}}, "structure": {"cell": {"a": 6.979, "b": 7.355, "c": 9.464, "alpha": 113.62, "beta": 97.05, "gamma": 102.53}, "sites": [["N", "2i", 0.1234, 0.2431, 0.9916], ["N", "2i", 0.2061, 0.4817, 0.9058], ["H", "2i", 0.0664, 0.0543, 0.6374], ["H", "2i", 0.0832, 0.7751, 0.3528], ["H", "2i", 0.1517, 0.9703, 0.287], ["H", "2i", 0.2067, 0.5516, 0.8314], ["H", "2i", 0.291, 0.3476, 0.315], ["H", "2i", 0.3857, 0.0358, 0.6039], ["H", "2i", 0.4809, 0.8868, 0.1174], ["H", "2i", 0.479, 0.2997, 0.5055], ["Cu", "1a", 0, 0, 0], ["Cu", "1g", 0, 0.5, 0.5], ["C", "2i", 0.0254, 0.8592, 0.2932], ["C", "2i", 0.0982, 0.286, 0.8676], ["C", "2i", 0.256, 0.4213, 0.1163], ["C", "2i", 0.3091, 0.5735, 0.0623], ["C", "2i", 0.3329, 0.4638, 0.2725], ["C", "2i", 0.4395, 0.7703, 0.1598], ["C", "2i", 0.4626, 0.6609, 0.3711], ["C", "2i", 0.4852, 0.1889, 0.6843], ["Cl", "2i", 0.1965, 0.7426, 0.7069]], "relaxed_in": "r²SCAN+rVV10", "starting_structure": "a measured one from the Crystallography Open Database"}, "ground_state": {"method": "r²SCAN+rVV10", "program": "dft", "energy_above_hull_meV_per_atom": 170, "magnetic_order": "none"}, "notes_on_the_results": {"notes": ["By Löwdin's projections, Cu1's d orbitals hold 9.71 electrons, and dxy + dx²−y² − (dxz + dyz)/2 − dz² is +0.25, with z along the axis of Vzz; Cu2's d orbitals hold 9.79 electrons, and dxy + dx²−y² − (dxz + dyz)/2 − dz² is +0.18, with z along the axis of Vzz. These counts move charge from anions to cations, so they compare only between sites with like neighbours, and to about 0.03 electron. A positive imbalance makes Vzz more positive, but uneven p orbitals, which aren't counted, often outweigh it.", "The remaining notes are on the crystal's structure and ground state.", "Its volume ends 7% smaller than in the measured structure from which it began. The calculation leaves out thermal and zero-point expansion."]}, "run_times": {"this_property": ["r²SCAN+rVV10 single point with electric field gradients (40 atoms, 100 k-points): 25 s on 16 vCPUs (AMD EPYC).", "r²SCAN+rVV10 single point (40 atoms, 100 k-points): 24 s on 16 vCPUs (AMD EPYC).", "Together these used 13 vCPU-minutes."]}}